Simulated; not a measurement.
{"formula": "Ba2VSi2O8", "space_group": "P4bm", "property": "band gap", "method": {"name": "HSE06, without phonons or spin–orbit coupling", "program": "dft", "known_error": "In our tests on seven magnetic oxides of Ti or V, HSE06's gap was 0.9 to 2.2 eV wider than the measured one."}, "notes": ["Excitations within a partly filled d shell can absorb light far below this gap.", "The remaining notes are on the crystal's structure and ground state.", "r²SCAN+U can choose the wrong magnetic order, or give one to a crystal that really has none.", "A U can give moments to a compound with one d electron that really has none, as it does the metal SrVO₃, and VO₂, whose ions really pair."], "caution": "The crystal's structure or ground state is in some doubt; see the notes after the results.", "structure": {"cell": {"a": 8.506, "c": 5.229}, "sites": [["Ba", "4c", 0.1717, 0.6717, 0], ["V", "2a", 0, 0, 0.4609], ["Si", "4c", 0.3704, 0.8704, 0.4777], ["O", "2a", 0, 0, 0.7721], ["O", "2b", 0.5, 0, 0.3657], ["O", "4c", 0.3714, 0.8714, 0.7825], ["O", "8d", 0.0775, 0.2055, 0.3454]], "relaxed_in": "r²SCAN+U (U = 1 eV on V)", "starting_structure": "a measured one from the Crystallography Open Database"}, "values": {"band_gap_eV": 4.13, "gap_type": "indirect, but nearly direct", "valence_top_at": "A", "conduction_bottom_at": "M", "least_direct_gap_eV": 4.14, "least_direct_gap_at": "M", "sizes_of_the_largest_moments_within_atomic_spheres_μB": {"V": 0.71}}, "ground_state": {"method": "r²SCAN+U", "program": "dft", "energy_above_hull_meV_per_atom": 0, "band_gap_eV": 2.42, "magnetic_order": "antiferromagnetic", "kind_of_order_is_decided_in_this_method": false}, "notes_on_the_results": {"notes": ["The remaining notes are on the crystal's structure and ground state.", "The magnetic order is undecided, since the lowest states are too close to rank with confidence.", "The gap depends on the order: in r²SCAN+U and on the same k-points, another state, with a net moment of 1.0 μB per formula unit, has a gap that is 0.10 eV narrower."]}, "run_times": {"this_property": ["HSE06 single point with band energies (26 atoms, 36 k-points, bands at 5 k-points, spin-polarised): 7.4 min on 16 vCPUs (AMD EPYC)."]}}